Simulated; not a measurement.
{"formula": "NbV5Ru6", "space_group": "Cmmm", "property": "Mössbauer parameters", "of": {"nucleus": "99Ru"}, "method": {"name": "r²SCAN", "program": "dft", "known_error": "In our tests its isomer shifts missed 11 measured ones by 0.06 mm/s on average, of a range of 1.9."}, "notes": ["The parameters are for atoms at rest. Velocities are for the γ ray of 89.4 keV. The coupling is eQVzz, for the excited level's tabulated quadrupole moment Q of +231 mb (Stone, IAEA, INDC(NDS)-0833, 2021). A site's number counts its element's sites in the structure's order.", "The hyperfine field rests on the calculated magnetic order, leaves out its orbital and dipolar parts, which can be as large, and isn't given as a value. In our tests on two oxides, with parallel spins, it was 0.9 and 2.9 times the measured one.", "The isomer shift is against Ru metal, from the density at the nucleus by a straight line that is fitted to the measured shifts of 11 sites. Four of those are complex ions, which we calculated in salts of our own choice. We haven't compared this nucleus's calculated couplings with measured ones.", "The gradients are those of the magnetic state, whose order, uneven filling of the orbitals or slight distortion can give a site a gradient or an asymmetry that the structure's symmetry forbids.", "The remaining notes are on the crystal's structure and ground state.", "r²SCAN can give a metal moments that are too large, or that the real one lacks, and can choose the wrong order."], "structure": {"cell": {"a": 4.27, "b": 12.798, "c": 6.104}, "sites": [["Nb", "2a", 0, 0, 0], ["V", "2d", 0, 0, 0.5], ["V", "4i", 0, 0.328, 0], ["V", "4j", 0, 0.3332, 0.5], ["Ru", "4l", 0, 0.5, 0.2617], ["Ru", "8n", 0, 0.1674, 0.2611]], "relaxed_in": "r²SCAN", "starting_structure": "a calculated one from the Alexandria database"}, "values": {"sites": {"Ru1": {"isomer_shift_mm_per_s": 0.05, "quadrupole_coupling_mm_per_s": 0.09, "Vzz_1e21_V_per_m2": 1.19, "asymmetry": 0.38, "Vzz_axis": "along a", "contact_hyperfine_field_T": null}, "Ru2": {"isomer_shift_mm_per_s": 0.06, "quadrupole_coupling_mm_per_s": 0.07, "Vzz_1e21_V_per_m2": 0.85, "asymmetry": 0.14, "Vzz_axis": "along its bonds to Nb and V", "contact_hyperfine_field_T": null}}, "mean_isomer_shift_mm_per_s": 0.05}, "ground_state": {"method": "r²SCAN", "program": "dft", "energy_above_hull_meV_per_atom": 51, "magnetic_order": "ferromagnetic"}, "notes_on_the_results": {"notes": ["At Ru1 the calculation gives a contact hyperfine field of −6.5 T, counted as positive along the crystal's net spin moment.", "At Ru2 the calculation gives a contact hyperfine field of −5.1 T, counted as positive along the crystal's net spin moment.", "By Löwdin's projections, Ru1's d orbitals hold 7.35 electrons, and dxy + dx²−y² − (dxz + dyz)/2 − dz² is +0.03, with z along the axis of Vzz; Ru2's d orbitals hold 7.36 electrons, and dxy + dx²−y² − (dxz + dyz)/2 − dz² is +0.01, with z along the axis of Vzz. These counts move charge from anions to cations, so they compare only between sites with like neighbours, and to about 0.03 electron. A positive imbalance makes Vzz more positive, but uneven p orbitals, which aren't counted, often outweigh it."]}, "run_times": {"this_property": ["r²SCAN single point with electric field gradients, 2 runs (12 atoms, spin-polarised): 36 s (540 k-points) and 76 s (1,050 k-points) on 16 vCPUs (Intel Xeon).", "r²SCAN single point (12 atoms, 540 k-points, spin-polarised): 39 s on 16 vCPUs (Intel Xeon).", "Together these used 40 vCPU-minutes."]}}